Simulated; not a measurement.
{"formula": "Li3TaO4", "space_group": "P2/c", "property": "relaxed structure and formation energy", "method": {"name": "r²SCAN", "program": "dft", "known_error": "On oxides and halides in our tests, it missed measured formation enthalpies by 0.07 eV per atom and volumes by 1% on average. Its competing phases and elements may have used one too. Put on one zero, their energies agreed within 0.13 meV per atom in nine of ten, but about one magnetic run in fifty ended in another state."}, "notes": ["A learned potential took the relaxation's first steps, and DFT finished it. No distortion of lower symmetry was looked for, except any that an order of spins or orbitals brings, so the crystal may be unstable against one.", "The values with spin–orbit coupling rest on a further run, with no atom moved. All the others leave it out.", "The hull is built from a list of measured and predicted phases of these elements, in the same method. Most of those were relaxed by a learned potential and then loosely by DFT, which in a few left the potential's cell as it was.", "In our tests the cohesive energies of 22 transition metals missed by 0.4 eV per atom on average, and a compound carries its elements' errors in proportion.", "A label such as Li1 counts that element's sites, in the structure's order.", "The formation energy is relative to bcc Li, bcc Ta and O₂ molecules.", "In a wide-gap oxide of Ti, V, Nb, Ta, Mo or W, the gap in r²SCAN is typically 0 to 15% below the measured edge of absorption, by our tests."], "caution": "Some of these results are doubtful; see the notes after them.", "values": {"formation_energy_eV_per_atom": -2.71, "energy_above_hull_meV_per_atom": 0, "cohesive_energy_eV_per_atom": 5.72, "band_gap_eV": 5.13, "gap_is_direct": false, "least_direct_gap_eV": 5.22, "density_g_per_cm3": 5.93, "volume_Å3_per_atom": 9.3, "magnetic_order": "none", "formation_energy_with_spin_orbit_eV_per_atom": -2.708, "band_gap_with_spin_orbit_eV": 5.09, "least_direct_gap_with_spin_orbit_eV": 5.17, "dimensions_of_bonding": 3, "is_polar": false, "nearest_neighbours_Å": {"Ta–O": 1.88, "Li–O": 2.04}, "neighbours": {"Li1, Li3, Li5 and Li6": "6 O at 2.06 to 2.23 Å [LiO₆ octahedron, angles 81 to 100°]", "Li2 and Li4": "6 O (4 at 2.04 to 2.06 and 2 at 2.43 to 2.44 Å) [LiO₆ octahedron, uneven bonds, angles 79 to 100°]", "Ta1 and Ta2": "6 O at 1.88 to 2.14 Å [TaO₆ octahedron, uneven bonds, angles 79 to 99°]", "O1, O2 and O3": "1 Ta at 1.88 to 1.89 Å and 5 Li at 2.04 to 2.23 Å", "O4, O5 and O6": "2 Ta at 1.99 to 2.14 Å and 4 Li at 2.08 to 2.44 Å"}, "shortest_distances_of_other_pairs_Å": {"Li–Li": 2.65, "Li–Ta": 2.81, "Ta–Ta": 3.17}, "lowest_mixture_of_other_formulas": [{"formula": "Li8Ta2O9", "space_group": "P-1", "share_of_atoms": 0.792, "formation_energy_eV_per_atom": -2.616, "structure_is_by_analogy": true}, {"formula": "LiTaO3", "space_group": "R3c", "share_of_atoms": 0.208, "formation_energy_eV_per_atom": -2.946, "structure_is_from": "the Materials Project"}], "energy_above_that_mixture_meV_per_atom": -25}, "measured": ["Measured on Li3TaO4 (alloy, Fm-3m): band gap 4.65 eV.", "Measured on Li3TaO4 (alloy, Fm-3m): smallest direct gap 4.95 eV (diffuse reflectance).", "Measured on Li3TaO4 (C2/c): volume 9.43 Å³/atom (293 K, diffraction)."], "structure": {"cell": {"a": 6.007, "b": 5.983, "c": 12.771, "beta": 103.52}, "sites": [["Li", "2e", 0, 0.109, 0.25], ["Li", "2e", 0, 0.6668, 0.25], ["Li", "2f", 0.5, 0.6199, 0.25], ["Li", "4g", 0.1249, 0.1253, 0.5828], ["Li", "4g", 0.1739, 0.3767, 0.0915], ["Li", "4g", 0.3248, 0.125, 0.9245], ["Ta", "2f", 0.5, 0.0903, 0.25], ["Ta", "4g", 0.3008, 0.3773, 0.4164], ["O", "4g", 0.0928, 0.386, 0.9119], ["O", "4g", 0.0964, 0.1393, 0.4207], ["O", "4g", 0.2595, 0.1136, 0.7451], ["O", "4g", 0.2711, 0.3612, 0.2583], ["O", "4g", 0.4291, 0.3878, 0.5746], ["O", "4g", 0.4352, 0.1413, 0.0919]], "relaxed_in": "r²SCAN", "before_relaxation": {"source": "a calculated one from the Materials Project", "space_group": "P2/c", "cell": {"a": 5.982, "b": 5.958, "c": 12.714, "beta": 103.57}, "sites": [["Li", "2e", 0, 0.1098, 0.25], ["Li", "2e", 0, 0.6668, 0.25], ["Li", "2f", 0.5, 0.6192, 0.25], ["Li", "4g", 0.1252, 0.1249, 0.5829], ["Li", "4g", 0.1745, 0.3768, 0.0912], ["Li", "4g", 0.3263, 0.1252, 0.9246], ["Ta", "2f", 0.5, 0.0888, 0.25], ["Ta", "4g", 0.299, 0.3773, 0.4164], ["O", "4g", 0.0919, 0.3851, 0.9124], ["O", "4g", 0.0948, 0.1386, 0.4202], ["O", "4g", 0.2589, 0.1146, 0.7456], ["O", "4g", 0.27, 0.3622, 0.258], ["O", "4g", 0.4286, 0.3868, 0.5749], ["O", "4g", 0.4342, 0.1404, 0.0915]]}}, "notes_on_the_results": {"notes": ["Through its 6 O, each Li shares edges with 8 to 10 Li and 2 to 4 Ta, and corners with 2 to 6 Li (Li–O–Li 167 to 173°) and 0 to 4 Ta. Through its 6 O, each Ta shares edges with 10 Li and 2 Ta, and corners with 6 Li.", "Another structure of this formula, a measured one (COD 2202041) in space group C2/c, lies 1 meV per atom below the crystal, which counts as a tie, and has nearly the same volume.", "The relaxed crystal is itself among the listed phases, one from the Materials Project, and the Materials Project or the COD lists a sample in its space group.", "No moments survive from a start with parallel spins.", "The band gap is indirect, from a point near k = (0.42, 0, −0.08) to a point near k = (0.14, 0.14, 0.37). The least direct gap lies at a point near k = (0.1, 0.1, −0.46). Here k is in the reciprocal axes of the conventional cell."]}, "run_times": {"relaxation_and_ground_state": ["The learned potential PET-MAD, first guess at the structure, which DFT may not use (48 atoms): 16 s on 4 vCPUs (AMD EPYC).", "r²SCAN single point, 2 runs (48 atoms): 8 s (24 k-points, spin-polarised) and 14 s (96 k-points) on 16 vCPUs (AMD EPYC).", "r²SCAN single point (48 atoms, 18 k-points): 16 s on 4 vCPUs (AMD EPYC).", "r²SCAN relaxation (48 atoms, 24 k-points, 5 steps): 9 s on 16 vCPUs (AMD EPYC).", "r²SCAN single point with band energies, 3 runs (48 atoms, 24 k-points): from 12 s (bands at 14 k-points) to 24 s (bands at 102 k-points) on 16 vCPUs (AMD EPYC), summing to 53 s.", "r²SCAN+SOC single point with band energies (48 atoms, 18 k-points, bands at 14 k-points): 32 s on 16 vCPUs (AMD EPYC).", "Together these used 33 vCPU-minutes."]}}